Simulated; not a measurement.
{"formula": "HgSe", "space_group": "F-43m", "property": "relaxed structure and ground state", "method": {"name": "PBE", "program": "dft", "in_general": "The crystal is relaxed with density functional theory in a plane-wave PAW code, using PBE, a GGA functional, with spin. DFT starts from a learned potential's guess (PET-MAD or PET-OMat) where that lies near the starting structure, and from the starting structure too where the guess goes far. A few collinear magnetic orders are tried wherever a moment survives, and the relaxation keeps the starting symmetry unless such an order lowers it. All this is at 0 K, for perfectly ordered crystals, without zero-point energy, spin–orbit coupling, a Hubbard U or long-range dispersion forces."}, "values": {"volume_Å3_per_atom": 30.66, "density_g_per_cm3": 7.57, "formation_energy_eV_per_atom": -0.213, "band_gap_eV": 0.0, "magnetic_order": "none"}, "structure": {"cell": {"a": 6.26}, "sites": [["Hg", "4a", 0, 0, 0], ["Se", "4c", 0.25, 0.25, 0.25]], "relaxed_in": "PBE", "starting_structure": "a measured one from the Crystallography Open Database", "before_relaxation": {"space_group": "F-43m", "cell": {"a": 6.072}, "sites": [["Hg", "4a", 0, 0, 0], ["Se", "4c", 0.25, 0.25, 0.25]]}}, "measured": ["Measured at an unlisted temperature: a = 6.084 Å (Earley, American Mineralogist 35, 337, 1950; COD 9000047). The relaxed volume is 8.9% larger.", "The calculation began from the structure of COD 1538962 (Inorganic Materials (USSR) 25, 198, 1989)."], "notes_on_the_results": {"notes": ["Relaxed HgSe: space group F-43m, 2 atoms in the primitive cell, 30.66 Å³ per atom, 7.57 g/cm³", "Neighbours: Hg has 4 Se at 2.71 Å [HgSe₄ tetrahedron]. Se has 4 Hg at 2.71 Å.", "Formation energy: −0.213 eV per atom, from bcc Hg (space group Im-3m; PBE puts this form 12 meV per atom lower than α-Hg) and trigonal Se (space group P3_121).", "Magnetism: no moments. No lower state came from starting with parallel spins.", "Band gap (PBE): none, or under 0.05 eV, as the valence and conduction bands touch or nearly do. The density of states at the Fermi level, averaged over about 0.1 eV, is under 0.02 per eV per atom."]}, "run_times": {"this_calculation": ["PBE single point, 4 runs (2 atoms): from 1 s (1,024 k-points, light settings) to 4 s (1,024 k-points, spin-polarised, light settings) on 4 vCPUs (Intel Xeon), summing to 10 s.", "PBE relaxation, 2 runs (2 atoms, 4 steps): 16 s (15×15×15 k-mesh) and 26 s (12×12×12 k-mesh) on 4 vCPUs (Intel Xeon).", "PBE single point with band energies, 3 runs (2 atoms, 9×9×9 k-mesh): from 2 s (bands at 2 k-points) to 7 s (bands at 376 k-points) on 4 vCPUs (Intel Xeon), summing to 12 s.", "Together these used 4.3 vCPU-minutes."]}}